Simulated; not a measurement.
{"formula": "LaTe2", "space_group": "P4/nmm", "property": "relaxed structure and formation energy", "method": {"name": "r²SCAN+rVV10", "program": "dft", "known_error": "On compounds with a large volume per atom in our tests, it missed measured formation enthalpies by 0.06 eV per atom and volumes by 1.7% on average. Its competing phases and elements may have used any of our builds. Put on one zero, their energies agreed within 0.13 meV per atom in nine of ten, but about one magnetic run in fifty ended in another state."}, "notes": ["A learned potential took the relaxation's first steps, and DFT finished it. No distortion of lower symmetry was looked for, except any that an order of spins or orbitals brings, so the crystal may be unstable against one.", "The values with spin–orbit coupling rest on a further run, with no atom moved. All the others leave it out.", "The hull is built from a list of measured and predicted phases of these elements, in the same method. Most of those were relaxed by a learned potential and then loosely by DFT, which in a few left the potential's cell as it was.", "The states at the Fermi level are averaged over about 0.1 eV.", "A label such as Te1 counts that element's sites, in the structure's order.", "The formation energy is relative to double hcp La and trigonal Te."], "structure": {"origin_choice": 2, "cell": {"a": 4.551, "c": 9.216}, "sites": [["La", "2c", 0.25, 0.25, 0.2731], ["Te", "2a", 0.75, 0.25, 0], ["Te", "2c", 0.25, 0.25, 0.6334]], "relaxed_in": "r²SCAN+rVV10", "before_relaxation": {"source": "a calculated one from the Materials Project", "space_group": "P4/nmm", "origin_choice": 2, "cell": {"a": 4.57, "c": 9.285}, "sites": [["La", "2c", 0.25, 0.25, 0.2733], ["Te", "2a", 0.75, 0.25, 0], ["Te", "2c", 0.25, 0.25, 0.6329]]}}, "values": {"formation_energy_eV_per_atom": -1.637, "energy_above_hull_meV_per_atom": 0, "cohesive_energy_eV_per_atom": 4.72, "band_gap_eV": 0.0, "states_at_fermi_level_per_eV_per_atom": 0.19, "unenhanced_sommerfeld_coefficient_mJ_per_K2_per_mol_of_atoms": 0.45, "density_g_per_cm3": 6.86, "volume_Å3_per_atom": 31.82, "magnetic_order": "none", "formation_energy_with_spin_orbit_eV_per_atom": -1.632, "band_gap_with_spin_orbit_eV": 0.0, "states_at_fermi_level_with_spin_orbit_per_eV_per_atom": 0.19, "dimensions_of_bonding": 3, "is_polar": false, "nearest_neighbours_Å": {"Te–Te": 3.22, "La–Te": 3.32}, "neighbours": {"La": "9 Te (1 at 3.32, 4 at 3.33 and 4 at 3.39 Å)", "Te1": "4 Te at 3.22 Å and 4 La at 3.39 Å", "Te2": "5 La (1 at 3.32 and 4 at 3.33 Å)"}, "lowest_mixture_of_other_formulas": [{"formula": "La6Te11", "space_group": "C222", "share_of_atoms": 0.708, "formation_energy_eV_per_atom": -1.717, "structure_is_from": "our own calculations"}, {"formula": "La2Te5", "space_group": "Cmcm", "share_of_atoms": 0.292, "formation_energy_eV_per_atom": -1.419, "structure_is_from": "the Materials Project"}], "energy_above_that_mixture_meV_per_atom": -7}, "measured": ["Measured at an unlisted temperature, in space group Pc: a = 9.190 Å, b = 9.107 Å, c = 9.070 Å and β = 90.04° (Stöwe, Journal of Solid State Chemistry 149, 155, 2000; COD 1521989). The relaxed volume is 0.6% larger. The relaxed crystal is more symmetric than the measured one: its cell's shape differs by strains of up to 0.2%, and its atoms are displaced by up to 0.18 Å. The measured crystal has four times as many atoms in its primitive cell.", "Measured: density 6.82 g/cm³ (Fe2As structure).", "Measured: volume 31.74 Å³/atom (diffraction)."], "notes_on_the_results": {"notes": ["Through its 9 Te, La shares faces with 4 La, edges with 8 La, and corners with 4 La.", "Another structure of this formula, one from the Materials Project in space group P4bm, lies 4 meV per atom below the crystal, which counts as a tie, and has nearly the same volume.", "The relaxed crystal is itself among the listed phases, and the Materials Project or the COD lists a sample in its space group.", "No lower state came from starting with parallel spins."]}, "run_times": {"relaxation_and_ground_state": ["The learned potential PET-MAD, first guess at the structure, which DFT may not use (6 atoms): 14 s on 4 vCPUs (Intel Xeon).", "r²SCAN+rVV10 single point, 5 runs (6 atoms): from 8 s (192 k-points, light settings) to 14 s (192 k-points, spin-polarised, light settings) on 4 vCPUs (AMD EPYC), summing to 56 s.", "r²SCAN+rVV10 relaxation (6 atoms, 192 k-points, 6 steps): 17 s on 4 vCPUs (AMD EPYC).", "r²SCAN+rVV10 relaxation (6 atoms, 486 k-points, 4 steps): 10 s on 16 vCPUs (AMD EPYC).", "r²SCAN+rVV10 single point with band energies (6 atoms, 216 k-points, bands at 121 k-points): 9 s on 16 vCPUs (AMD EPYC).", "r²SCAN+rVV10 single point with density of states (6 atoms, 128 k-points, 1,024-point k-mesh for the density of states): 13 s on 4 vCPUs (AMD EPYC).", "r²SCAN+rVV10+SOC single point with density of states (6 atoms, 128 k-points, 1,024-point k-mesh for the density of states): 14 s on 16 vCPUs (AMD EPYC).", "Together these used 15 vCPU-minutes."]}}